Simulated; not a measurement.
{"title": "Ni dissolved in TaSi₂", "series": ["Guests in TaSi₂, between the sites", "Guests in TaSi₂, on the Si site", "Guests in TaSi₂, on the Ta site", "Ni in silicides, between the sites", "Ni in silicides, on a metal's site", "Ni in silicides, on a non-metal's site"], "method": "Plane-wave PAW DFT in our DFT code, in a neutral periodic cell of the ideal crystal, of fixed size, at 0 K, with no zero-point energy or spin–orbit coupling. The learned potential PET-OMat-S 1.0 proposed starting structures, and gives none of the values. r²SCAN relaxed them with quicker settings: a 2×2×2 k-mesh, a smearing of 0.2 eV, coarser grids, larger cores for a host's late metals, and plane waves that fade out around 390 eV. r²SCAN's energies are single points at those structures, on a 5×5×5 mesh (interpolated from a coarser one) with that cutoff at 510 eV and a search for lower electronic and magnetic states, and are extrapolated from a smearing of 0.1 eV to none. PBEsol, RPBE and optB86b-vdW gave single points on the coarse mesh, with spin only where r²SCAN has moments and with those structures stretched to each one's own lattice, and take r²SCAN's correction for the mesh. Tantalum has 13 valence electrons.", "definitions": "A solution energy is that of putting one guest atom in the crystal, and is positive where that costs energy. The guest comes from face-centred cubic Ni, whose atoms' moments, in μB, are 0.7 in r²SCAN, 0.6 in PBEsol, 0.7 in RPBE and 0.6 in optB86b-vdW. A removed host atom goes to a reservoir at either of two limits. Each is where the host meets that pure element (body-centred cubic Ta; diamond-cubic Si) or, if that comes first, where the other element's vacancies cost nothing. Each method has its own limits, which are named as in r²SCAN. These are outer bounds, which ignore antisites, the host's other compounds and any that the guest would form. A relaxation volume is by how much the defect would swell the crystal at a fixed shape (which the bulk modulus also assumes), from the cell's pressure. The strain energy is roughly what that swelling would take off the solution energy, and hasn't been taken off. A route's highest saddle includes the making of any vacancy, and so is its activation energy in equilibrium, along its easiest direction. Routes and sites that aren't listed aren't compared, and may be lower.", "known_errors": "These solution energies haven't been checked against measurements. Interstitials' barriers in compounds haven't been checked against measurements. In compounds, activation energies were on average 51% off the measured ones, and 9 of 10 were too high. That misses our mark for the values. In tests, a final mesh 1.6 times as dense moved 9 solution energies by 0.03 eV on average (0.9% of their size, and 0.06 eV at most). Cells of twice the size moved 15 solution energies by 0.05 eV on average (1.4% of their size, and 0.19 eV at most). VASP in our DFT code's place moved 9 solution energies by 0.01 eV on average (0.3% of their size, and 0.03 eV at most).", "doubts": ["Some of these results are doubtful; see the notes after them."], "host": {"name": "TaSi₂", "structure": "CrSi₂ type", "space_group": "P6_222 (180)", "r²SCAN lattice constants, Å": [4.777, 4.777, 6.556], "r²SCAN bulk modulus, GPa": 196, "supercell": "162 sites, at least 13.11 Å from their images", "formation energy, eV per atom": {"r²SCAN": -0.46, "PBEsol": -0.58, "RPBE": -0.44, "optB86b-vdW": -0.45}, "r²SCAN mean Bader charges, e": {"Ta": 0.94, "Si": -0.47}, "r²SCAN chemical potentials, in eV from the pure elements'": {"Ta-rich": {"Ta": 0.0, "Si": -0.69}, "Si-rich": {"Ta": -1.38, "Si": 0.0}}}, "sites": {"on the Ta site": {"solution energy, eV": {"against pure Ta": {"r²SCAN": 2.47, "PBEsol": 2.17, "RPBE": 2.08, "optB86b-vdW": 2.14}, "Ta-rich": {"r²SCAN": 2.47, "PBEsol": 2.17, "RPBE": 2.08, "optB86b-vdW": 2.14}, "Si-rich": {"r²SCAN": 1.09, "PBEsol": 0.42, "RPBE": 0.74, "optB86b-vdW": 0.78}}, "agreement": "r²SCAN, PBEsol, RPBE and optB86b-vdW put its value against pure Ta from 2.08 to 2.47 eV, a spread of 16% of r²SCAN's value.", "in r²SCAN": {"guest's nearest atoms' distances, Å": {"Si": [2.37, 2.45, 2.45, 2.48, 2.49, 2.66, 2.67, 2.96, 2.97], "Ta": [2.97, 2.98]}, "guest's Bader charge, e": -0.2, "guest's Bader volume, Å³": 12.1, "guest's moment, μB": 0.0, "relaxation volume, Å³": -3.4, "those distances in the perfect crystal, Å": {"Si": [2.6, 2.6, 2.6, 2.6, 2.72, 2.72, 2.72, 2.72, 2.83, 2.83], "Ta": [3.24, 3.24, 3.24, 3.24]}, "guest's distance from the site, Å": 0.51, "largest move of a host atom, Å": 0.15, "strain energy of the fixed cell, eV": 0.0, "atoms around the guest (x y z from it, Å)": "Si 0.00 2.37 0.01; Si -1.16 0.13 -2.15; Si 1.15 0.13 2.16; Si 2.35 0.82 -0.01; Si -2.35 0.82 0.02; Si 1.12 -1.15 -2.12; Si -1.12 -1.15 2.13; Si 2.34 -1.81 0.03; Ta 1.20 1.58 -2.21; Si -2.35 -1.81 -0.02; Ta -1.21 1.58 2.22; Si 0.00 -3.38 0.01"}}, "on the Si site": {"solution energy, eV": {"against pure Si": {"r²SCAN": 0.48, "PBEsol": 0.57, "RPBE": 0.31, "optB86b-vdW": 0.37}, "Ta-rich": {"r²SCAN": -0.21, "PBEsol": -0.31, "RPBE": -0.35, "optB86b-vdW": -0.31}, "Si-rich": {"r²SCAN": 0.48, "PBEsol": 0.57, "RPBE": 0.31, "optB86b-vdW": 0.37}}, "agreement": "r²SCAN, PBEsol, RPBE and optB86b-vdW put its value against pure Si from 0.31 to 0.57 eV, a spread of 54% of r²SCAN's value.", "in r²SCAN": {"guest's nearest atoms' distances, Å": {"Si": [2.44, 2.44, 2.49, 2.64, 2.64, 3.16, 3.16], "Ta": [2.65, 2.65, 2.78, 2.78, 2.84]}, "guest's Bader charge, e": -0.45, "guest's Bader volume, Å³": 12.3, "guest's moment, μB": 0.0, "relaxation volume, Å³": 0.1, "those distances in the perfect crystal, Å": {"Si": [2.55, 2.55, 2.62, 2.83, 2.83, 3.15, 3.15], "Ta": [2.6, 2.6, 2.72, 2.72, 2.83]}, "guest's distance from the site, Å": 0.04, "largest move of a host atom, Å": 0.17, "strain energy of the fixed cell, eV": 0.0, "atoms around the guest (x y z from it, Å)": "Si -1.11 0.60 2.08; Si -0.03 -1.26 -2.08; Si -2.16 -1.25 0.00; Si 0.07 2.64 0.03; Si 2.32 -1.26 -0.03; Ta 0.01 1.41 -2.24; Ta 1.23 -0.70 2.25; Ta -2.40 1.41 -0.01; Ta 0.02 -2.78 0.01; Ta 2.46 1.42 0.00; Si -1.16 -1.97 2.18; Si -2.29 -0.02 -2.18; Si 2.44 -0.01 -2.18; Si 1.21 2.11 2.18"}}, "added, as an interstitial": {"solution energy, eV": {"r²SCAN": 1.08, "PBEsol": 1.1, "RPBE": 1.12, "optB86b-vdW": 1.03}, "agreement": "r²SCAN, PBEsol, RPBE and optB86b-vdW put it from 1.03 to 1.12 eV, a spread of 8% of r²SCAN's value.", "in r²SCAN": {"form": "The guest lies off the sites, 1.71 Å from the nearest.", "guest's nearest atoms' distances, Å": {"Si": [2.07, 2.07, 2.07, 2.07], "Ta": [2.66, 2.66, 2.66, 2.66]}, "guest's Bader charge, e": -2.22, "guest's Bader volume, Å³": 15.1, "guest's moment, μB": 0.0, "relaxation volume, Å³": 15.5, "atoms around the guest (x y z from it, Å)": "Si 1.32 -0.92 -1.30; Si -1.32 0.92 -1.30; Si -1.32 -0.93 1.30; Si 1.32 0.93 1.30; Ta 1.19 -2.10 1.12; Ta -1.19 2.10 1.12; Ta 1.19 2.10 -1.12; Ta -1.19 -2.10 -1.12", "strain energy of the fixed cell, eV": 0.06}}}, "compared": {"Ta-rich": {"lowest of these sites": {"r²SCAN": "Si site", "PBEsol": "Si site", "RPBE": "Si site", "optB86b-vdW": "Si site"}, "each route's highest saddle over the guest on its lowest site, eV": {"as an interstitial": {"r²SCAN": 3.69, "PBEsol": 3.71, "RPBE": 3.64, "optB86b-vdW": 3.61}, "by Ta vacancies": {"r²SCAN": 11.22, "PBEsol": 10.87, "RPBE": 10.26, "optB86b-vdW": 10.43}, "by Si vacancies": {"r²SCAN": 2.46, "PBEsol": 2.67, "RPBE": 2.27, "optB86b-vdW": 2.47}}, "lowest of these routes": {"r²SCAN": "by Si vacancies", "PBEsol": "by Si vacancies", "RPBE": "by Si vacancies", "optB86b-vdW": "by Si vacancies"}}, "Si-rich": {"lowest of these sites": {"r²SCAN": "Si site", "PBEsol": "Ta site", "RPBE": "Si site", "optB86b-vdW": "Si site"}, "each route's highest saddle over the guest on its lowest site, eV": {"as an interstitial": {"r²SCAN": 3.0, "PBEsol": 2.98, "RPBE": 2.98, "optB86b-vdW": 2.93}, "by Ta vacancies": {"r²SCAN": 7.77, "PBEsol": 6.65, "RPBE": 6.93, "optB86b-vdW": 7.03}, "by Si vacancies": {"r²SCAN": 3.15, "PBEsol": 3.69, "RPBE": 2.94, "optB86b-vdW": 3.15}}, "lowest of these routes": {"r²SCAN": "as an interstitial", "PBEsol": "as an interstitial", "RPBE": "by Si vacancies", "optB86b-vdW": "as an interstitial"}}}, "notes_on_the_results": {"doubts": ["The route by Ta vacancies has doubts, which its own record lists."]}, "run_times": ["r²SCAN relaxation of the perfect supercell, in our DFT code (162 atoms): 145 s on 16 vCPUs (AMD EPYC).", "r²SCAN single points at the full cutoff, on the fine mesh with a search for lower electronic states, and on the coarse mesh, in our DFT code, 7 runs (162 to 163 atoms): 661 to 1,117 s each on 32 vCPUs (AMD EPYC, Intel Xeon).", "single points in PBEsol, RPBE, optB86b-vdW, in our DFT code, 4 runs (162 to 163 atoms): 174 to 1,492 s each on 8 vCPUs (AMD EPYC).", "relaxations of a reference crystal or molecule in each functional, in our DFT code, 8 runs (1 to 9 atoms): 5 to 50 s each on 8 vCPUs (AMD EPYC).", "a search for single sites' forms with the learned potential PET-OMat-S 1.0, which only proposes structures, 2 runs (162 atoms): 93 to 168 s each on 4 vCPUs (AMD EPYC).", "r²SCAN relaxations of one site, in our DFT code, 2 runs (162 atoms): 326 to 368 s each on 8 vCPUs (AMD EPYC).", "a search for forms and paths with the learned potential PET-OMat-S 1.0, which only proposes structures (163 atoms): 1,432 s on 8 vCPUs (AMD EPYC).", "a stretch of the search for the lowest path, which is many r²SCAN relaxations and elastic bands, in our DFT code, 2 runs (163 atoms): 2,323 to 3,221 s each on 16 vCPUs (AMD EPYC)."]}